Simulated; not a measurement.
{"film": "amorphous In–Ga–Zn oxide (In:Ga:Zn = 10:1:1)", "defect": "one added H", "method": "Plane-wave PAW DFT in VASP 6.6.1, with the potentials In_d, Ga_d_GW, Zn, O and H, at 450 eV, in a periodic amorphous cell of about 72 metal atoms, made self-consistent at the one k-point (¼, ¼, ¼). Each run begins with a rough one in PBEsol, which in a charged cell gives a BRMIX warning, as it starts from neutral atoms. Every run is a single point at a structure that r²SCAN relaxed in our DFT code, in a cell that a learned potential had quenched. A defect's structure is a minimum from a search about one site. It needn't be the lowest there, nor its charge the stable one. The cell has one defect for about 100 O, and a uniform background cancels any charge. Its O are matched to the perfect film's by the least movement, which also names any vacant site, and a distance from the defect is from the nearest of that site and its H. r²SCAN and LAK are meta-GGAs, and HSE06 is a screened hybrid. A quadrupole coupling, as NMR sees it, is C_Q = eQV_zz/h, where V_zz is the largest principal value in size of the electric field gradient at the nucleus, with the atoms at rest and no spin. η is that tensor's asymmetry, from 0 to 1, and near 1 the sign of C_Q means little. Q is 2.85783 for ²H, −25.58 for ¹⁷O, 772 for ¹¹⁵In, 107 for ⁷¹Ga and 122 for ⁶⁷Zn, in mb (Pyykkö, Mol. Phys. 116, 1328, 2018), the last good to 8%. The cores are frozen, so their polarisation is left out. The atoms described are any H, any hydroxyl's O, the nearest metal to any H on metal and, where electrons are trapped, the nearby metal or pair of metals whose spheres gain most s electrons in r²SCAN. Beside an H, those must also match the metals that hold the electrons in our DFT code. If that leaves no O or no metal, the most changed one is added, which is that within 4 Å whose 1s level the defect moves most, up or down. In, Ga and Zn count as bonded to O within 2.65, 2.35 and 2.5 Å, and to H within 2.45, 2.2 and 2.25, and H to O within 1.3.", "film's_making": "The film is modelled by 7 cubic, periodic and stoichiometric cells of 177 atoms, with no surface and no hydrogen of their own. A learned potential cooled each from a melt, at 30 K/ps from 1,900 to 700 K, at no pressure. Most compositions were cooled more slowly, but those like this one then tend to crystallise. 1 more of this film's cells was dropped for beginning to crystallise. r²SCAN relaxed the cells to zero pressure, though a cube keeps a shear stress of about 1 GPa, and aged them: it put a vacancy (neutral, and +2) or a proton at each O, or a hydride beside each metal atom, relaxed, undid that and relaxed again, and kept any form that was over 0.04 eV lower with no O–O or metal–metal bond. A wider search can still find lower ones. A sputtered or ALD film isn't made so, and its structure may differ.", "known_errors": "Against PySCF's r²SCAN with all electrons in 11 small molecules, the gradients at In, Ga and Zn were on average 10 to 12% too small with the usual potentials, and 2 to 4% with semicore ones, which free the next s and p shells. With either they were about 4% too small at O, and 3% too large at H. In four cells of amorphous InGaZnO₄, semicore potentials raised In's by 10%, Ga's by 9% and Zn's by 4%. No value here is corrected for that. In five defects' cells with the usual potentials, a cutoff of 600 eV or four k-points moved an element's in r²SCAN by under 1% on average. No larger cell was tried, and no second code has repeated a film.", "lab_check": "Against seven measured couplings of Zn, Ga and O in crystalline oxides and hydroxides, r²SCAN's median miss was 20%, which misses our bar of 15%, LAK's 20% and HSE06's 18%. r²SCAN's were 20 to 26% too small at three Ga, 43% at the one Zn, and up to 17% too large at three O. With semicore potentials, which we tried afterwards, its median miss was 18%. We found none at In or H, or in a film.", "series": "Quadrupole couplings: added H atoms in amorphous In–Ga–Zn oxide (In:Ga:Zn = 10:1:1)", "cell": {"name": "cell 4, site 130", "atoms_with_no_defect": "In60 Ga6 Zn6 O105", "side_Å": 13.36, "film's_density_g/cm³": 6.57}, "charge": "−1", "hydrogen_is": "H on metal", "atoms_within_4_Å_of_the_defect_or_described_below,_by_their_numbers_in_this_cell,_xyz_in_Å": "H 177: 0.00 0.00 0.00; In 20: -1.07 -1.55 -0.61; In 27: 0.29 -0.03 1.99; O 152: -1.42 -1.31 1.48; O 173: 1.29 1.70 1.27; In 5: 0.31 0.59 -2.43; O 134: -1.73 0.18 -1.86; O 127: 0.60 -1.56 -1.97; O 130: 1.87 -1.54 1.26; O 78: 2.28 0.71 -1.33; In 13: 2.50 -1.38 -0.80; O 144: -0.20 2.46 -1.64; Zn 70: -2.12 1.96 -1.01; O 113: -1.56 1.02 2.65; In 18: 0.37 3.23 0.33; Ga 62: -2.93 -0.27 1.73; O 136: -3.28 1.01 0.43; In 29: 3.21 1.29 0.60; O 142: -0.52 -3.48 0.44; O 125: -1.75 3.47 0.23; O 171: -2.57 -2.60 -1.62", "about_this_form": ["This form came from a search for H on metal, which usually isn't the lowest at this charge: in r²SCAN a hydroxyl beside a metal–metal bond is often lower."], "nuclei": [{"nucleus": "²H of atom 177", "is": "an H on metal", "neighbours_(and_how_many_O_each_metal_has)": "In at 1.98 Å (5 O), In at 2.01 Å (5 O); nearest O at 2.44 and 2.48 Å", "C_Q_MHz": {"r²SCAN": 0.029, "LAK": 0.03, "HSE06": 0.03}, "η": {"r²SCAN": 0.92, "LAK": 0.91, "HSE06": 0.91}}, {"nucleus": "¹⁷O of atom 152", "is": "the most changed O within 4 Å", "neighbours_(and_how_many_O_each_metal_has)": "Ga at 1.85 Å (5 O), In at 2.13 Å (5 O), In at 2.20 Å (5 O), In at 2.21 Å (6 O)", "from_the_defect_Å": 2.43, "in_the_perfect_film": "Ga at 1.87 Å (5 O), In at 2.06 Å (5 O), In at 2.10 Å (5 O), In at 2.49 Å (6 O)", "moved_from_there_Å": 0.37, "in_the_perfect_film_in_r²SCAN": {"C_Q_MHz": 2.97, "η": 0.27}, "C_Q_MHz": {"r²SCAN": -2.15, "LAK": -2.12, "HSE06": -2.2}, "η": {"r²SCAN": 0.59, "LAK": 0.54, "HSE06": 0.61}}, {"nucleus": "¹¹⁵In of atom 20", "is": "the nearest metal to an H on metal", "neighbours": "O at 2.09, 2.13, 2.15, 2.23 and 2.27 Å; H at 1.98 Å; nearest metal In at 3.12 Å", "from_the_defect_Å": 1.98, "in_the_perfect_film": "O at 2.04, 2.06, 2.10, 2.17 and 2.22 Å; nearest metal In at 3.18 Å", "moved_from_there_Å": 0.17, "in_the_perfect_film_in_r²SCAN": {"C_Q_MHz": 142, "η": 0.99}, "C_Q_MHz": {"r²SCAN": 193, "LAK": 193, "HSE06": 202}, "η": {"r²SCAN": 0.36, "LAK": 0.38, "HSE06": 0.37}}], "other_atoms_within_4_Å": {"columns": "the atom (and its neighbours), its distance from the defect in Å, C_Q in MHz in the perfect film in r²SCAN, the same here in r²SCAN, LAK and HSE06, and η here in r²SCAN", "rows": ["In 27 (5 O and 1 H, was 5 O) 2.01 -162 106 105 110 0.71", "O 173 (In3) 2.48 6.56 7.07 6.69 7.33 0.41", "In 5 (5 O, was 6 O) 2.52 236 268 264 281 0.46", "O 134 (In3Zn) 2.55 -2.46 -2.09 -1.95 -2.25 0.74", "O 127 (In3Zn) 2.59 -1.87 -2.65 -2.53 -2.72 0.53", "O 130 (In2Ga) 2.73 4.97 4.75 4.42 5.00 0.55", "O 78 (In4) 2.73 2.96 2.88 2.80 2.95 0.62", "In 13 (6 O) 2.96 -141 -135 -134 -141 0.86", "O 144 (In3Zn) 2.97 2.75 2.69 2.48 2.86 0.62", "Zn 70 (5 O) 3.06 20.4 22.5 23.1 22.4 0.68", "O 113 (In3Ga) 3.24 2.02 2.06 1.94 2.22 0.63", "In 18 (5 O) 3.27 174 207 204 221 0.94", "Ga 62 (5 O) 3.41 11.3 12.1 12.6 12.6 0.28", "O 136 (InGaZn) 3.46 5.50 5.58 5.29 5.79 0.26", "In 29 (5 O) 3.51 82 79 79 86 0.37", "O 142 (In3) 3.55 3.81 4.03 3.76 4.21 0.34", "O 125 (In2Zn2) 3.89 -1.79 -1.70 -1.65 -1.72 0.85", "O 171 (In4) 4.00 3.98 4.02 3.76 4.21 0.33"]}, "run_times": ["r²SCAN ground state, with core levels and field gradients, in VASP, 2 runs (177 to 178 atoms): 661 to 977 s each on 16 vCPUs (AMD EPYC, Intel Xeon).", "LAK ground state, with core levels and field gradients, in VASP (178 atoms): 1,342 s on 16 vCPUs (AMD EPYC).", "HSE06 ground state, with core levels and field gradients, in VASP (178 atoms): 3,905 s on 16 vCPUs (AMD EPYC)."]}